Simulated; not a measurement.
{"series": "The residual resistivity of nitrides with Si on sites of the other element, about 12 for each 100 of all the crystal's sites", "what_changes": "the host", "about": "These values are gathered from the members' own records, and the series may have further members that aren't given here. A pair of members is compared in the methods that have both. The methods disagree on it if two put it in opposite orders, each by more than any stated margin, and it's otherwise too close to tell if one is within that margin. Signs are counted likewise. A percentage is null where the mean size is within the margin. Agreement between methods doesn't show that they're right.", "quantities": [{"quantity": "the residual resistivity, in µΩ·cm", "methods_and_checks": ["The Kubo–Greenwood formula on plane-wave DFT in VASP, with our own extrapolation from an added scattering rate η to none, in three random supercells of about 200 sites, with their atoms at rest after relaxations by a learned potential and then PBEsol. The cells' scatter leaves a value unsure by several per cent or more, in all the methods alike, so close members' order is unsure. We didn't calculate whether a crystal would hold so much disorder. We compared about 680 of our results with about 3 defects for each 100 sites, in PBEsol, with the dilute limit by another method and program, which they needn't match exactly. In hosts with ample carriers, about 530 defects with no spin gave a median of 0.99 times that limit, with four fifths between 0.78 and 1.22 times, and all between 0.3 and 2.5. Another 70 weak scatterers, whose limit is under 5 µΩ·cm, gave 0.8 to 2.3 times, and 34 that were run with spin 0.2 to 1.9. In semimetals and other hosts with few carriers, 46 gave 0.1 to 3.3 times. That leaves out the cases that we call unresolved and ten whose guests lay in another place, and no larger amount was compared. The functionals share these errors, so their spread is no bound on them. This method narrowly passed its lab check on crystals. r²SCAN (or PBEsol, for three with moments) was off by a factor of 1.32 on average, where our limit for passing is 1.35, against the measured residual resistivities of 21 crystals with 2 to 26% of vacancies or solutes. It gave 0.6 to 1.3 times the measured value, but 3.5 times for one nitride whose perfect crystal is unstable. It put in the right order all ten pairs that differ only in amount, and whose measured values differ by over 20%. None had interstitials or exchanged atoms, and none was of NiAl, TiN, Ru, Mo, Rh or Ir."], "members": [{"member": "HfN (rock salt), with 12.0 for each 100 of all its sites, which is 24% of its Hf sites", "note": "In the relaxation up to 14% of a cell's atoms on sites moved by over 0.6 Å, so the lattice has partly rebuilt itself, and the name says only how it began. A relaxation stopped early, with forces of up to 0.28 eV/Å and pressures of up to 0.1 GPa.", "r²SCAN": 180.0, "PBEsol": 168.0, "LDA": 167.0}, {"member": "Mo2N (fcc metal with ordered N in half of its octahedral holes), with 12.0 for each 100 of all its sites, which is 18% of its Mo sites", "note": "Even with no defects, the shaken crystal's atoms ended 0.11 Å (rms) from the sites that another functional gave, so the host is unstable, or its structure depends on the functional. Its own distortion is in these values and in the perfect crystal's. Even the perfect crystal changed its shape by 3% as it relaxed, from the one that another functional gave, and so may no longer have the named structure. A cell changed its shape by 5%, which a film's surroundings might not allow.", "r²SCAN": 147.0, "PBEsol": 139.0, "LDA": 138.0}, {"member": "Ta2N (anti-CdI2 type), with 12.1 for each 100 of all its sites, which is 18% of its Ta sites", "note": "In the relaxation up to 11% of a cell's atoms on sites moved by over 0.6 Å, so the lattice has partly rebuilt itself, and the name says only how it began. A cell changed its shape by 4%, which a film's surroundings might not allow.", "r²SCAN": 125.0, "PBEsol": 120.0, "LDA": 120.0}, {"member": "TaN (WC type), with 11.8 for each 100 of all its sites, which is 24% of its Ta sites", "note": "In r²SCAN the cells differ so much that the value is over 15% unsure. The perfect crystal should give zero, but gives 270 µΩ·cm in r²SCAN, 180 µΩ·cm in PBEsol and 180 µΩ·cm in LDA, as the fit can take low transitions between a crystal's own bands for scattering. So the method may not resolve this value, which could be much too high. The perfect crystal has few or slow carriers, which so few k-points sample poorly, so with few or weak defects the value may be off severalfold. In the relaxation up to 14 of a cell's atoms on sites moved by over 0.6 Å, so many of its defects may have changed their form, and the name says only how they began.", "r²SCAN": 606.0, "PBEsol": 533.0, "LDA": 532.0}, {"member": "TaN (rock salt), with 12.0 for each 100 of all its sites, which is 24% of its Ta sites", "note": "Even with no defects, the shaken crystal's atoms ended 0.14 Å (rms) from the sites that another functional gave, so the host is unstable, or its structure depends on the functional. Its own distortion is in these values and in the perfect crystal's. In a test in PBEsol, a small cell of this perfect crystal distorted by itself, so part of the value may come from the host's own distortion. In the relaxation up to 17 of a cell's atoms on sites moved by over 0.6 Å, so many of its defects may have changed their form, and the name says only how they began.", "r²SCAN": 233.0, "PBEsol": 210.0, "LDA": 210.0}, {"member": "TiN (rock salt), with 12.0 for each 100 of all its sites, which is 24% of its Ti sites", "r²SCAN": 117.0, "PBEsol": 113.0, "LDA": 113.0}, {"member": "W2N (fcc metal with ordered N in half of its octahedral holes), with 12.0 for each 100 of all its sites, which is 18% of its W sites", "note": "In our other runs this crystal has imaginary harmonic phonons in PBEsol, though those hadn't converged with their meshes, and the perfect supercell's atoms moved little here. In the relaxation up to 18 of a cell's atoms on sites moved by over 0.6 Å, so many of its defects may have changed their form, and the name says only how they began. A relaxation stopped early, with forces of up to 0.39 eV/Å and pressures of up to 0.2 GPa.", "r²SCAN": 169.0, "PBEsol": 163.0, "LDA": 162.0}, {"member": "ZrN (rock salt), with 12.0 for each 100 of all its sites, which is 24% of its Zr sites", "note": "In the relaxation up to 12% of a cell's atoms on sites moved by over 0.6 Å, so the lattice has partly rebuilt itself, and the name says only how it began.", "r²SCAN": 173.0, "PBEsol": 162.0, "LDA": 161.0}], "agreement": {"margin": 2.0, "all methods": {"on_each_member's_sign": {"agree": 8, "disagree": 0}, "on_each_pair's_order": {"agree": 27, "disagree": 0, "too_close_to_tell": 1}}, "PBEsol against r²SCAN": {"on_each_member's_sign": {"agree": 8, "disagree": 0}, "on_each_pair's_order": {"agree": 27, "disagree": 0, "too_close_to_tell": 1}, "mean_difference": -17.8, "mean_absolute_difference_as_percent_of_the_mean_size": 8.1, "mean_absolute_difference_in_changes_between_members_as_percent_of_their_mean_size": 14.6}, "LDA against r²SCAN": {"on_each_member's_sign": {"agree": 8, "disagree": 0}, "on_each_pair's_order": {"agree": 27, "disagree": 0, "too_close_to_tell": 1}, "mean_difference": -18.4, "mean_absolute_difference_as_percent_of_the_mean_size": 8.4, "mean_absolute_difference_in_changes_between_members_as_percent_of_their_mean_size": 14.8}}}]}